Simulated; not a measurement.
{"formula": "Y2TiO5", "space_group": "Pnma", "property": "Seebeck coefficient against doping and temperature", "of": {"carriers": "electrons"}, "method": {"name": "Boltzmann equation at a constant relaxation time, on r²SCAN's bands with spin–orbit coupling", "program": "The DFT code and BoltzTraP2 26.3.1", "known_error": "In our only tests with gaps over 1 eV in r²SCAN, on three oxides and TiCoSb, whose gaps reach 2.2 eV, it fell short of all 14 measured coefficients, typically by a third. Our checks add no k-points between the lines that a note describes, so a value can occasionally be off by several times what they show, above all where many bands cross near an edge, as in a supercell."}, "notes": ["Each mass is that of one parabolic band with as many electrons and the same conductivity or Seebeck coefficient.", "While one sign of carrier conducts, the coefficient depends on how the relaxation time changes with energy, and not on its length. The second set of values has scattering in proportion to the density of states, which in doped crystals missed measurements by more, nearly always falling short, and sometimes had the wrong sign.", "The highest power factor is sought among the dopings of 10¹⁷ to 10²¹ per cm³ that give the coefficient the carriers' own sign, and leave the Fermi level within 0.5 eV of the gap.", "Doping only moves the Fermi level in the static crystal's bands, which is crude at 10²¹ per cm³. Phonon drag and polarons are left out, and whether the crystal can be so doped or so heated isn't calculated.", "The remaining notes are on the crystal's structure and ground state.", "In a wide-gap oxide of Ti, V, Nb, Ta, Mo or W, the gap in r²SCAN is typically 0 to 15% below the measured edge of absorption, by our tests."], "caution": "Some of these results are doubtful; see the notes after them.", "structure": {"cell": {"a": 10.34, "b": 3.687, "c": 11.242}, "sites": [["Y", "4c", 0.1158, 0.25, 0.2232], ["Y", "4c", 0.1363, 0.25, 0.5563], ["Ti", "4c", 0.1735, 0.25, 0.8809], ["O", "4c", 0.0063, 0.25, 0.846], ["O", "4c", 0.2248, 0.25, 0.0429], ["O", "4c", 0.256, 0.25, 0.7299], ["O", "4c", 0.2653, 0.25, 0.3836], ["O", "4c", 0.4944, 0.25, 0.1052]], "relaxed_in": "r²SCAN", "starting_structure": "a calculated one from the Materials Project"}, "values": {"net_doping_per_cm3": [1e+18, 1e+19, 1e+20, 1e+21], "seebeck_coefficient_microvolt_per_K": {"300 K": [-665, -466, -268, -79], "600 K": [-722, -524, -326, -130], "900 K": [-757, -559, -360, -164]}, "seebeck_coefficient_with_scattering_by_density_of_states_microvolt_per_K": {"300 K": [-653, -454, -257, -66], "600 K": [-704, -505, -307, -106], "900 K": [-733, -534, -335, -135]}, "seebeck_coefficient_by_axis_microvolt_per_K": {"a": {"300 K": [-610, -412, -218, -67], "600 K": [-740, -542, -350, -214], "900 K": [-889, -691, -496, -329]}, "b": {"300 K": [-669, -471, -273, -88], "600 K": [-735, -536, -338, -146], "900 K": [-773, -574, -376, -181]}, "c": {"300 K": [-660, -461, -262, null], "600 K": [-705, -507, -308, -105], "900 K": [-730, -532, -333, -130]}}, "conductivity_over_relaxation_time_1e18_per_ohm_m_s": {"300 K": [0.011, 0.11, 1.1, 10], "600 K": [0.0098, 0.098, 0.97, 8.6], "900 K": [0.0081, 0.081, 0.8, 7.2]}, "conductivity_over_relaxation_time_by_axis_1e18_per_ohm_m_s": {"a": {"300 K": [6.1e-05, 0.0006, 0.0054, 0.031], "600 K": [4.1e-05, 0.00041, 0.0039, 0.034], "900 K": [4.9e-05, 0.00049, 0.0049, 0.052]}, "b": {"300 K": [0.019, 0.19, 1.9, 17], "600 K": [0.017, 0.17, 1.7, 16], "900 K": [0.015, 0.15, 1.5, 14]}, "c": {"300 K": [0.015, 0.15, 1.5, 13], "600 K": [0.012, 0.12, 1.2, 9.8], "900 K": [0.0091, 0.09, 0.89, 7.3]}}, "fermi_level_above_the_conduction_band_bottom_eV": {"300 K": [-0.15, -0.08, -0.02, 0.08], "600 K": [-0.33, -0.21, -0.09, 0.06], "900 K": [-0.54, -0.36, -0.18, 0.02]}, "conductivity_mass_in_electron_masses": {"300 K": [2.5, 2.5, 2.5, 2.8], "600 K": [2.9, 2.9, 2.9, 3.3], "900 K": [3.5, 3.5, 3.5, 3.9]}, "seebeck_mass_in_electron_masses": {"300 K": [3.8, 3.8, 3.7, 2.7], "600 K": [2.9, 2.9, 2.9, 2.5], "900 K": [2.6, 2.6, 2.5, 2.3]}, "highest_power_factor_over_relaxation_time_1e10_W_per_m_K2_s": {"300 K": 10, "600 K": 16, "900 K": 20}, "doping_at_that_power_factor_per_cm3": {"300 K": 3e+20, "600 K": 5e+20, "900 K": 8e+20}, "seebeck_coefficient_at_that_power_factor_microvolt_per_K": {"300 K": -174, "600 K": -181, "900 K": -186}, "gap_of_these_bands_eV": 3.86}, "ground_state": {"method": "r²SCAN", "program": "dft", "energy_above_hull_meV_per_atom": 0, "magnetic_order": "none"}, "notes_on_the_results": {"notes": ["The bands have a gap of 3.86 eV, against a gap of 3.86 eV without spin–orbit coupling.", "Within 0.3 eV of their bottom, the conduction bands have minima at Γ (one valley), at the zone-boundary point k = (0.5, 0, 0) (one valley, 0.01 eV higher), at the zone-boundary point k = (0, 0, 0.5) (one valley, 0.19 eV higher) and at the zone-boundary point k = (0.5, 0, 0.5) (one valley, 0.19 eV higher). Here k is in the reciprocal axes of the conventional cell. Valleys with a barrier of under 15 meV between them count as one. Where two bands cross, the interpolation can make the crossing look like a valley.", "The sums count the calculated bands' states within 1.2 eV of the band edges, with BoltzTraP2's limit on the Fermi function's argument (fd._FD_XMAX) set to 60. For the second set, our script finds the mean squared velocity at each energy in bins of 0.005 meV, on up to eight randomly shifted k-meshes.", "BoltzTraP2 interpolated the bands from 224 k-points that symmetry leaves distinct, and misses further points near the edges by about 1 meV. The crystal's lattice planes lie up to 11.2 Å apart, so each k-point near a band edge was put on a line of 12 across the zone, at right angles to those planes. As a check, the sums were repeated with lines of half as many, and with a Fourier series that is smoother from one line to the next, each time with other random shifts. That changes the given tables of Seebeck coefficients and conductivities by 4% or less, with a coefficient's size taken as at least 86 μV/K and at most 500. Any that it changes by over 5%, or doesn't give, is null, as is an axis's coefficient wherever its conductivity is. So is any mass or power factor that rests on one, or itself changes by over 10%, or whose best doping isn't settled.", "The values without an axis are for grains of all orientations side by side. It can conduct under 5% as well along a as it does at best, so the coefficient there is of little use."]}, "run_times": {"this_property": ["r²SCAN+SOC single point with band energies, 3 runs (32 atoms, 24 k-points): from 36 s (bands at 24 k-points) to 5.4 min (bands at 145 k-points) on 16 vCPUs, summing to 7.6 min.", "BoltzTraP2, band interpolation and Boltzmann transport, 3 runs (32 atoms, 34 bands): from 30 s (116 irreducible k-points) to 33 s (224 irreducible k-points) on 4 vCPUs (Intel Xeon), summing to 95 s.", "BoltzTraP2, band interpolation and search for valleys (32 atoms, 34 bands, 85 irreducible k-points): 2 s on 4 vCPUs (AMD EPYC).", "Together these used 2.1 vCPU-hours."]}}